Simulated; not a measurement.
{"fragment": "SiHF", "formula": "SiHF", "face": "Ru(0001)", "about": "Part of a network of reactions for the thermal atomic layer deposition of Ru on itself. The slab was cut from the crystal at rev-vdW-DF2's lattice (a = 2.711, c = 4.276 Å), and is 6.4 Å thick, with its lowest 50% of atoms held. In rev-vdW-DF2's tests of this slab with Cl, CO and an adatom, a finer k-mesh than the energies' moved an energy of adsorption by up to 0.01 eV (0.5%), a wider cell (where the site was the same) by 0.01 eV (0.6%), and more held layers by 0.07 eV (3.3%), where the percentages are of those energies' mean size.", "method": "Plane-wave PAW DFT. rev-vdW-DF2 made the structures and vibrations, from starts that learned potentials proposed, and r²SCAN+rVV10, optB88-vdW and RPBE are single points on those structures. optB88-vdW is close kin to rev-vdW-DF2, so their agreement shows little, and RPBE has no dispersion, so it binds large fragments too weakly. A star marks what is adsorbed. Each fragment is alone in its cell on a clean face, where a film that grows is crowded and rough. Energies are electronic, with no zero-point energy unless they say so. The slab is Ru64, with its lowest 32 atoms held, in a cell of 1.02 nm² by 22.5 Å, with a dipole correction. Its k-mesh is 2×2 shifted for structures and 3×3 shifted for energies, which are extrapolated from a Gaussian smearing of 0.2 eV. Each energy had a search for lower electronic states. rev-vdW-DF2's also tested for a magnet, and the other methods have spin only where it found one. Free molecules and solids were relaxed in rev-vdW-DF2 too, in cells and meshes of their own, and each method has one cutoff for them and the slab. Atoms count as bonded within 1.22 times the sum of their covalent radii plus 0.1 Å, and hollows of different stacking aren't told apart. Wavenumbers are with the slab held still, so by the reduced mass the stretch of a bond to one of its atoms is too low, by up to about half where that atom is much the lighter.", "search": "The learned potential PET-MAD relaxed 40 starts, which were made by docking it at random sites. It then tried 16 changes to the lowest. Another learned potential relaxed 96 more starts. DFT relaxed 6 of the proposed structures.", "known_errors": ["Against 9 binding energies of H, O and small molecules on Ru, Rh and Ir, derived from measurements, the mean absolute error was 0.33 eV (29% of the mean size) in rev-vdW-DF2, 0.49 (43%) in r²SCAN+rVV10, 0.33 (29%) in optB88-vdW and 0.29 (25%) in RPBE. In rev-vdW-DF2, all of them were too strong. RPBE's error is mostly that of NH₃ and two alkanes, which it binds too weakly or not at all. In rev-vdW-DF2, 7 differences between them of over 0.2 eV (0.61 on average) were 25% off, and 100% had the right sign. So rev-vdW-DF2 missed our pass mark (0.2 eV and 25%, with differences under 50% off and 85% right in sign). Trends between faces are barely tested. No measured case had a halogen, a precursor or a large ligand, or was on Mo or a compound.", "A random 75 early fragments were searched again, about three times as hard and from another seed. In rev-vdW-DF2 that found a state over 0.1 eV lower (3% of a mean formation energy) in 6 of them, by at most 0.8 eV. The larger ones among them had had about 50 to 65 starts on PET-MAD, where later ones have 112."], "first_starts_that_became_something_else_on_PET-MAD": {"SiF* + H*": 39}, "formation_energy_eV": {"reaction": "HF(g) + SiH4(g) → SiHF* + 2 H2(g)", "rev-vdW-DF2": -3.17, "r²SCAN+rVV10": -3.47, "optB88-vdW": -3.05, "RPBE": -2.53, "range": "0.94 eV, 31% of their mean size (0.42 eV without RPBE)", "signs": "agree"}, "in_rev-vdW-DF2": {"bonded": "Si to 3 Ru; H to 1 Ru", "bonds_to_the_slab_Å": {"Si2–Ru(s)": [2.36, 2.36, 2.37], "H3–Ru(s)": [1.68]}, "own_bonds_Å": {"F1–Si2": 1.6}, "bader_charge_e": 0.27, "bader_charges_e": {"F1": -0.85, "Si2": 1.37, "H3": -0.25}, "work_function_eV": {"clean": 5.3, "with_it": 5.45}, "d_band_centre_of_the_bonded_atoms_when_clean_eV": -1.46, "largest_move_of_a_slab_atom_Å": 0.1, "wavenumbers_cm-1": "97 100 194 237 275 362 490 879 1770", "poses_and_their_eV_above_it_on_the_structures_mesh": [["Si to 3 Ru; H to 1 Ru", 0.0], ["Si to 3 Ru", 0.67], ["Si to 3 Ru", 0.68]], "structure_Å": "F1 0.00 0.00 3.38; Si2 0.01 -0.01 1.78; H3 -1.66 0.96 1.73; Ru(s) -0.01 -1.60 0.04; Ru(s) -1.41 0.82 0.08; Ru(s) 1.39 0.81 0.04"}, "doubts": ["Some of these results are doubtful; see the notes after them."], "notes_on_the_results": {"doubts": ["It is 0.67 eV higher in rev-vdW-DF2 in the lowest pose found with no bond past the usual limit.", "In DFT 1 of its 6 starts didn't stay whole, and the lowest of those became SiF* + H*, so this minimum may be a high and short-lived one, whose energy is no guide to how strongly the face binds it."]}, "run_times": ["a search for a fragment's poses with the learned potential PET-MAD (67 atoms): 117 s on 16 vCPUs (AMD EPYC).", "relaxations with a learned potential, and not DFT (67 atoms): 13 s on one shared H100.", "rev-vdW-DF2 relaxation of a slab, 7 runs (64 to 67 atoms): 29 to 247 s each on 16 vCPUs (AMD EPYC, Intel Xeon).", "rev-vdW-DF2 single point on a slab, with a search for lower electronic states, 3 runs (64 to 67 atoms): 16 to 310 s each on 16 vCPUs (AMD EPYC).", "r²SCAN+rVV10 single point on a slab, with a search for lower electronic states, 2 runs (64 to 67 atoms): 130 to 131 s each on 16 vCPUs (AMD EPYC).", "optB88-vdW single point on a slab, with a search for lower electronic states, 2 runs (64 to 67 atoms): 32 to 57 s each on 16 vCPUs (AMD EPYC, Intel Xeon).", "RPBE single point on a slab, with a search for lower electronic states, 2 runs (64 to 67 atoms): 24 to 55 s each on 16 vCPUs (AMD EPYC).", "rev-vdW-DF2 force constants of an adsorbate by finite differences in the DFT code (67 atoms): 214 s on 16 vCPUs (AMD EPYC)."]}